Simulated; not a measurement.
{"formula": "Sr5Mo2N7", "space_group": "P-1", "property": "Seebeck coefficient against doping and temperature", "of": {"carriers": "holes"}, "method": {"name": "Boltzmann equation at a constant relaxation time, on HSE06's bands with spin–orbit coupling, as our own script fitted them to its levels and r²SCAN's", "program": "The DFT code and BoltzTraP2 26.3.1", "known_error": "In our only tests with gaps over 1 eV in r²SCAN, on three oxides and TiCoSb, whose gaps reach 2.2 eV, it fell short of all 14 measured coefficients, typically by a third. Our checks add no k-points between the lines that a note describes, so a value can occasionally be off by several times what they show, above all where many bands cross near an edge, as in a supercell."}, "notes": ["Each mass is that of one parabolic band with as many holes and the same conductivity or Seebeck coefficient.", "While one sign of carrier conducts, the coefficient depends on how the relaxation time changes with energy, and not on its length. The second set of values has scattering in proportion to the density of states, which in doped crystals missed measurements by more, nearly always falling short, and sometimes had the wrong sign.", "The highest power factor is sought among the dopings of 10¹⁷ to 10²¹ per cm³ that give the coefficient the carriers' own sign, and leave the Fermi level within 0.5 eV of the gap.", "Doping only moves the Fermi level in the static crystal's bands, which is crude at 10²¹ per cm³. Phonon drag and polarons are left out, and whether the crystal can be so doped or so heated isn't calculated.", "The remaining notes are on the crystal's structure and ground state.", "The gap in r²SCAN is typically 20 to 30% too narrow, by our tests."], "caution": "Some of these results are doubtful; see the notes after them.", "structure": {"cell": {"a": 6.453, "b": 9.26, "c": 9.316, "alpha": 64.71, "beta": 83.38, "gamma": 89.38}, "sites": [["Sr", "2i", 0.0959, 0.2087, 0.4241], ["Sr", "2i", 0.2057, 0.4158, 0.6483], ["Sr", "2i", 0.237, 0.0115, 0.0595], ["Sr", "2i", 0.3473, 0.5904, 0.1746], ["Sr", "2i", 0.3972, 0.845, 0.7383], ["Mo", "2i", 0.0783, 0.3563, 0.0252], ["Mo", "2i", 0.3802, 0.785, 0.4134], ["N", "2i", 0.0318, 0.5518, 0.8234], ["N", "2i", 0.0892, 0.8082, 0.9645], ["N", "2i", 0.15, 0.6729, 0.3989], ["N", "2i", 0.2694, 0.9491, 0.4584], ["N", "2i", 0.3476, 0.2991, 0.0514], ["N", "2i", 0.451, 0.1359, 0.783], ["N", "2i", 0.4672, 0.3465, 0.4223]], "relaxed_in": "r²SCAN", "starting_structure": "a measured one from the Crystallography Open Database"}, "values": {"net_doping_per_cm3": [1e+18, 1e+19, 1e+20, 1e+21], "seebeck_coefficient_microvolt_per_K": {"300 K": [670, 472, 273, 66], "600 K": [697, 498, 298, 81], "900 K": [704, 506, 306, 86]}, "seebeck_coefficient_with_scattering_by_density_of_states_microvolt_per_K": {"300 K": [647, 449, 250, 46], "600 K": [684, 485, 285, 70], "900 K": [696, 497, 297, 79]}, "seebeck_coefficient_by_axis_microvolt_per_K": {"best conducting": {"300 K": [660, 462, 262, 76], "600 K": [703, 504, 304, 86], "900 K": [708, 509, 309, 90]}, "second": {"300 K": [681, 482, 283, 53], "600 K": [690, 491, 291, 75], "900 K": [700, 501, 301, 82]}, "third": {"300 K": [698, 499, 302, 98], "600 K": [715, 517, 317, 98], "900 K": [716, 518, 318, 98]}}, "conductivity_over_relaxation_time_1e18_per_ohm_m_s": {"300 K": [0.0035, 0.035, 0.34, 2.4], "600 K": [0.002, 0.019, 0.19, 1.4], "900 K": [0.0013, 0.013, 0.13, 0.94]}, "conductivity_over_relaxation_time_by_axis_1e18_per_ohm_m_s": {"best conducting": {"300 K": [0.0055, 0.054, 0.52, 3.6], "600 K": [0.0029, 0.029, 0.28, 2.1], "900 K": [0.002, 0.02, 0.19, 1.5]}, "second": {"300 K": [0.0049, 0.049, 0.48, 3.3], "600 K": [0.0028, 0.028, 0.27, 1.9], "900 K": [0.0018, 0.018, 0.18, 1.3]}, "third": {"300 K": [0.00018, 0.0018, 0.017, 0.15], "600 K": [0.00012, 0.0012, 0.012, 0.095], "900 K": [8.6e-05, 0.00086, 0.0084, 0.067]}}, "undoped_seebeck_coefficient_microvolt_per_K": {"900 K": -998}, "undoped_seebeck_coefficient_with_scattering_by_density_of_states_microvolt_per_K": {"900 K": -1110}, "undoped_seebeck_coefficient_by_axis_microvolt_per_K": {"best conducting": {"900 K": -956}, "second": {"900 K": -880}, "third": {"900 K": -1224}}, "undoped_conductivity_over_relaxation_time_1e18_per_ohm_m_s": {"900 K": 1.6e-05}, "undoped_conductivity_over_relaxation_time_by_axis_1e18_per_ohm_m_s": {"best conducting": {"900 K": 1.9e-05}, "second": {"900 K": 1.7e-05}, "third": {"900 K": 1.3e-05}}, "undoped_carriers_of_each_sign_per_cm3": {"900 K": 1500000000000000.0}, "fermi_level_below_the_valence_band_top_eV": {"300 K": [-0.16, -0.1, -0.04, 0.04], "600 K": [-0.36, -0.24, -0.12, 0.02], "900 K": [-0.57, -0.39, -0.21, -0.01]}, "conductivity_mass_in_electron_masses": {"300 K": [8.0, 8.0, 8.3, 12], "600 K": [14, 14, 15, 20], "900 K": [21, 22, 22, 30]}, "seebeck_mass_in_electron_masses": {"300 K": [3.9, 3.9, 3.8, 2.3], "600 K": [2.4, 2.4, 2.3, 1.4], "900 K": [1.7, 1.7, 1.6, 1.0]}, "highest_power_factor_over_relaxation_time_1e10_W_per_m_K2_s": {"300 K": 3.0, "600 K": 2.1, "900 K": 1.5}, "doping_at_that_power_factor_per_cm3": {"300 K": 2e+20, "600 K": 3e+20, "900 K": 3e+20}, "seebeck_coefficient_at_that_power_factor_microvolt_per_K": {"300 K": 196, "600 K": 202, "900 K": 206}, "gap_of_these_bands_eV": 2.09}, "ground_state": {"method": "r²SCAN", "program": "dft", "energy_above_hull_meV_per_atom": 0, "magnetic_order": "none"}, "notes_on_the_results": {"notes": ["The holes are so heavy that they may hop rather than move in bands, which the calculation assumes.", "The bands are r²SCAN's, corrected by a fit to HSE06's own levels at 49 k-points. Near the edges the fit misses a point that is left out of it by about 9 meV, on average.", "The bands have a gap of 2.09 eV, against a gap of 1.42 eV in r²SCAN with spin–orbit coupling.", "Within 0.3 eV of their top, the valence bands have maxima at the zone-boundary point k = (0.5, 0, 0.5) (one valley). Here k is in the reciprocal axes of the conventional cell. Valleys with a barrier of under 15 meV between them count as one. Where two bands cross, the interpolation can make the crossing look like a valley.", "The sums count the calculated bands' states within 1.2 eV of the band edges, with BoltzTraP2's limit on the Fermi function's argument (fd._FD_XMAX) set to 60. For the second set, our script finds the mean squared velocity at each energy in bins of 0.005 meV, on up to eight randomly shifted k-meshes.", "BoltzTraP2 interpolated the bands from 1,156 k-points that symmetry leaves distinct, and misses further points near the edges by about 1 meV. The crystal's lattice planes lie up to 8.4 Å apart, so each k-point near a band edge was put on a line of 16 across the zone, at right angles to those planes. As a check, the sums were repeated with lines of half as many, and with a Fourier series that is smoother from one line to the next, each time with other random shifts. That changes the given tables of Seebeck coefficients and conductivities by 4% or less, with a coefficient's size taken as at least 86 μV/K and at most 500.", "The undoped values hang on the gap, and the coefficient above all on the assumption that electrons and holes have the same relaxation time. At 900 K they hold only for a perfect crystal, since a real one's defects can outnumber so few carriers. At 300 and 600 K so few carriers cross the gap that they aren't given.", "The values without an axis are for grains of all orientations side by side. In so low a symmetry the axes are the conductivity's principal ones, which are found anew at each doping and temperature. It can conduct under 5% as well along the third as it does at best, so the coefficient there is of little use."]}, "run_times": {"this_property": ["r²SCAN+SOC single point with band energies, 6 runs (28 atoms, 24 k-points): from 41 s (bands at 7 k-points) to 2.0 min (bands at 54 k-points) on 16 vCPUs, summing to 8.8 min.", "Gaussian-process model of a hybrid's correction to the bands, 4 runs: 2 to 3 s each on 4 vCPUs (AMD EPYC), summing to 9 s.", "HSE06+SOC single point with band energies, 7 runs (28 atoms, 12 k-points, bands at 6 k-points, light settings): 2.6 to 3.7 min each on 32 vCPUs (Intel Xeon), summing to 21 min.", "r²SCAN+SOC single point with band energies, 15 runs (28 atoms, 24 k-points): from 75 s to 12 min (both of those: bands at 63 k-points) on 16 vCPUs (Intel Xeon), summing to 42 min.", "BoltzTraP2, band interpolation and Boltzmann transport, 3 runs (28 atoms, 9 bands): from 10 s (580 irreducible k-points) to 20 s (1,156 irreducible k-points) on 4 vCPUs (AMD EPYC), summing to 45 s.", "BoltzTraP2, band interpolation and search for valleys (28 atoms, 9 bands, 212 irreducible k-points): 3 s on 4 vCPUs (AMD EPYC).", "Together these used 25 vCPU-hours."]}}